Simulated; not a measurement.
{"formula": "TlCeSn2Br8", "space_group": "P2/m", "property": "magnetic ground state among collinear orders", "method": {"name": "r²SCAN+U (U = 1 eV on Ce)", "program": "dft", "known_error": "On oxides and halides of Ce and uranium we have tested it on only two measured magnets, which are too few to give its error."}, "notes": ["The moments are spins alone, and a site's is that within a sphere whose radius is about 0.4 of its atom's shortest bond.", "The values with spin–orbit coupling rest on a further run, with no atom moved and the spins started along c. All the others leave it out. A small change in Ce's spin doesn't show that the coupling matters little.", "The electrons with a U may settle in several states, and this is the lowest that a search found in this cell. The moment on Ce is the spin alone, without the orbital moment, which opposes the spin and is usually larger.", "In our tests on UO₂, CeO₂ and CeF₃, the gap in r²SCAN+U was about 1 to 3 eV too narrow (against the measured gaps in Chen and Kaltsoyannis, J. Phys. Chem. C 126, 11426, 2022; Lukens et al., Chemical Science, 2023; and Itoh et al., Journal of Luminescence, 2009)."], "caution": "Some of these results are doubtful; see the notes after them.", "values": {"magnetic_order": "ferromagnetic", "kind_of_order_is_decided_in_this_method": false, "net_moment_μB_per_formula_unit": 1.0, "magnetisation_T": 0.026, "site_moments_μB": {"Ce": 1.01}, "with_spin_orbit": {"sizes_of_spin_moments_μB": {"Ce": 1.0}, "net_spin_moment_μB_per_formula_unit": 0.99}, "without_it_on_the_same_k_points": {"sizes_of_spin_moments_μB": {"Ce": 1.01}, "net_spin_moment_μB_per_formula_unit": 1.0}, "list_of_orders": [{"order": "spins opposed in all of the Ce–Ce pairs at 6.88 Å, none at 7.23 Å and none at 9.08 Å", "energy_meV_per_magnetic_atom": -0.1}, {"order": "spins opposed in none of the Ce–Ce pairs at 6.88 Å, all at 7.23 Å and none at 9.08 Å", "energy_meV_per_magnetic_atom": -0.1}, {"order": "spins opposed in all of the Ce–Ce pairs at 6.88 Å, none at 7.23 Å and all at 9.08 Å", "energy_meV_per_magnetic_atom": 0.0}, {"order": "spins opposed in none of the Ce–Ce pairs at 6.88 Å, all at 7.23 Å and all at 9.08 Å", "energy_meV_per_magnetic_atom": 0.0}, {"order": "parallel spins", "energy_meV_per_magnetic_atom": 0}]}, "structure": {"cell": {"a": 6.883, "b": 9.083, "c": 7.229, "beta": 90.95}, "sites": [["Tl", "1a", 0, 0, 0], ["Ce", "1b", 0, 0.5, 0], ["Sn", "2l", 0.5, 0.2443, 0.5], ["Br", "2m", 0.2708, 0, 0.6299], ["Br", "2n", 0.2412, 0.5, 0.6675], ["Br", "4o", 0.2546, 0.2727, 0.1574]], "relaxed_in": "r²SCAN+U (U = 1 eV on Ce)", "starting_structure": "a calculated one from the Alexandria database"}, "ground_state": {"method": "r²SCAN+U", "program": "dft", "energy_above_hull_meV_per_atom": 56}, "notes_on_the_results": {"notes": ["By their coarse meshes of k-points, the list's energies can be several meV off.", "The lowest orders that were compared lie within 1 meV per magnetic atom of each other, so in this method the crystal would order only below about 10 K, if at all, unless other pairs of spins couple more strongly.", "The magnetic order is undecided, since the lowest states are too close to rank with confidence. One of them has opposed spins and no net moment, and the values are for another.", "This is the lowest state found from nine collinear starts. The list's distances and energies, per Ce, are from rougher runs with fewer k-points, on the structure relaxed from parallel spins. With the full k-points, and relaxed only where that promised a gain, the best other state lies within 0.1 meV per Ce of it. The list leaves out further states, from 0.0 up."]}}